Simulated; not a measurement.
{"formula": "Al(SeH)Se", "space_group": "Pm", "property": "refractive index and optical absorption", "method": {"name": "r²SCAN+rVV10 by independent particles, moved to HSE06's gap, without excitons, local fields, phonons or spin–orbit coupling", "program": "dft", "known_error": "In our tests on 54 crystals with direct gaps over 1.2 eV, it missed the refractive index measured below the gap by 3% on average, while Abbe numbers were about a quarter too high, and absorption near the edge was often only half the measured."}, "notes": ["Local fields would lower the index and the absorption most for light polarised perpendicular to its chains.", "The onsets share the error of HSE06's gap. In our tests on 150 semiconductors to which it gave 1 to 4 eV, HSE06 missed the measured gap by 0.3 eV on average, and was up to about 1 eV too narrow in ionic ones.", "The remaining notes are on the crystal's structure and ground state.", "The gap in r²SCAN+rVV10 is typically 20 to 30% too narrow, by our tests."], "caution": "Some of these results are doubtful; see the notes after them.", "values": {"refractive_index_at_long_wavelengths": 2.21, "electronic_permittivity": 4.89, "refractive_index_at_589_nm": 2.3, "refractive_index_at_589_nm_by_polarisation": {"along b": 2.25, "at 41° from a": 2.33, "at 41° from c": 2.33}, "birefringence_at_long_wavelengths": 0.069, "birefringence_at_589_nm": 0.088, "abbe_number": 19, "onset_of_direct_absorption_at_1_per_μm_eV": 4.04, "onset_above_band_gap_eV": 0.24, "onset_of_direct_absorption_at_10_per_μm_eV": 4.47, "direct_absorption_at_589_nm_per_μm": 0, "efficiency_of_an_ideal_solar_cell_0.5_μm_thick_by_direct_absorption_percent": 0.0}, "structure": {"cell": {"a": 5.387, "b": 6.082, "c": 5.359, "beta": 89.91}, "sites": [["Al", "2c", 0, 0.2499, 0], ["H", "1a", 0.0827, 0, 0.5503], ["H", "1b", 0.4617, 0.5, 0.0444], ["Se", "1a", 0.2715, 0, 0.7614], ["Se", "1a", 0.7739, 0, 0.2484], ["Se", "1b", 0.2642, 0.5, 0.2474], ["Se", "1b", 0.7798, 0.5, 0.7479]], "relaxed_in": "r²SCAN+rVV10", "starting_structure": "a calculated one from the Open Quantum Materials Database"}, "ground_state": {"method": "r²SCAN+rVV10", "program": "dft", "energy_above_hull_meV_per_atom": 12, "magnetic_order": "none"}, "notes_on_the_results": {"notes": ["Every transition is moved up by 0.51 eV, which makes the least direct gap 3.97 eV, as in HSE06. The band gap in HSE06 is 3.81 eV, and without phonons nothing is absorbed between the two.", "The transition across r²SCAN+rVV10's least direct gap, at Γ, is weak: its Kane energy 2|p|²/m is 0.96 eV, as a mean over polarisations. The first transition at that point whose mean Kane energy is 1 eV or more lies 0.27 eV higher.", "Some polarisation reaches 1 per μm at 3.98 eV, and at 4.35 eV all of them do, a spread of 0.37 eV. The first polarisation lies at 26° from c and the last along b, 90° apart.", "Up to 11 eV, the mean ε₂, smoothed by 0.1 eV, has a peak of 11 at 6.8 eV.", "Spin–orbit coupling, which is left out, narrows the band gap by 0.06 eV, and may move the onsets by as much."]}, "run_times": {"this_property": ["HSE06 single point with band energies (8 atoms, 36 k-points, bands at 4 k-points): 6 s on 16 vCPUs (AMD EPYC).", "r²SCAN+rVV10 single point with independent-particle optics (8 atoms, 96 k-points, 48-point k-mesh for the optics, 70 bands, k·p interpolation between the k-points): 26 s on 4 vCPUs (AMD EPYC).", "r²SCAN+rVV10 single point with independent-particle optics (8 atoms, 96 k-points, 1 k-point for the optics, 16 empty bands): 16 s on 4 vCPUs (AMD EPYC).", "Together these used 4.4 vCPU-minutes."]}}